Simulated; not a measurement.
{"formula": "PtSnSe", "space_group": "Pca2_1", "property": "effective masses", "method": {"name": "r²SCAN without spin–orbit coupling or phonons, as the bare bands' conductivity masses, averaged over each edge's carriers at 300 K", "program": "The DFT code and BoltzTraP2 26.3.1", "known_error": "In our tests against HSE06 with spin–orbit coupling, r²SCAN's mean masses were 8% off for the electrons of 12 semiconductors and 13% off for the holes of nine, which were mostly too light."}, "notes": ["A carrier's mass is the harmonic mean over directions.", "The distance to the next band is the least at one k-point, among the states within 0.1 eV of the edge.", "Spin–orbit coupling on its heavy atoms can change the masses markedly.", "Coordinates of k are in the reciprocal axes of the conventional cell."], "caution": "The crystal's structure or ground state is in some doubt; see the notes after the results.", "structure": {"cell": {"a": 6.319, "b": 6.335, "c": 6.297}, "sites": [["Pt", "4a", 0.0009, 0.2457, 0], ["Sn", "4a", 0.1207, 0.6276, 0.1201], ["Se", "4a", 0.1223, 0.1286, 0.3783]], "relaxed_in": "r²SCAN", "starting_structure": "a calculated one from the Materials Cloud three-dimensional crystals database, as copied in the data set Massive Atomic Diversity"}, "values": {"electron_mass_mₑ": 0.18, "electron_masses_by_direction_mₑ": {"along c": 0.14, "along a": 0.18, "along b": 0.24}, "electron_density_of_states_mass_mₑ": 0.44, "effective_density_of_conduction_states_at_300_K_per_cm3": 7.4e+18, "conduction_bottom_at": "near k = (0.4, 0.5, 0.38)", "distance_to_the_next_conduction_band_eV": 0.26, "hole_mass_mₑ": 0.38, "hole_masses_by_direction_mₑ": {"along b": 0.24, "along a": 0.45, "along c": 0.62}, "hole_density_of_states_mass_mₑ": 1.2, "effective_density_of_valence_states_at_300_K_per_cm3": 3.2e+19, "valence_top_at": "near k = (0.33, 0.33, 0)", "distance_to_the_next_valence_band_eV": 0.25}, "ground_state": {"method": "r²SCAN", "program": "dft", "energy_above_hull_meV_per_atom": 0, "magnetic_order": "none"}, "notes_on_the_results": {"notes": ["The remaining notes are on the crystal's structure and ground state.", "In r²SCAN, a gap as narrow as this crystal's is often half the real one, or less."]}, "run_times": {"this_property": ["r²SCAN single point with band energies, 2 runs (12 atoms, 96 k-points): 16 s (bands at 2 k-points) and 39 s (bands at 45 k-points) on 4 vCPUs (AMD EPYC).", "r²SCAN single point with band energies, 5 runs (12 atoms, 96 k-points): from 23 s (bands at 267 k-points) to 37 s (bands at 320 k-points) on 16 vCPUs (AMD EPYC), summing to 2.4 min.", "BoltzTraP2, band interpolation and Boltzmann transport (12 atoms, 5 bands, 772 irreducible k-points): 21 s on 4 vCPUs (Intel Xeon).", "Together these used 44 vCPU-minutes."]}}